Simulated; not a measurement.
{"formula": "ZnS", "space_group": "R3m", "property": "refractive index and optical absorption", "method": {"name": "r²SCAN by independent particles, moved to HSE06's gap, without excitons, local fields, phonons or spin–orbit coupling", "program": "dft", "known_error": "In our tests on 54 crystals with direct gaps over 1.2 eV, it missed the refractive index measured below the gap by 3% on average, while Abbe numbers were about a quarter too high, and absorption near the edge was often only half the measured."}, "notes": ["The onsets share the error of HSE06's gap. In our tests on 150 semiconductors to which it gave 1 to 4 eV, HSE06 missed the measured gap by 0.3 eV on average, and was up to about 1 eV too narrow in ionic ones.", "The remaining notes are on the crystal's structure and ground state.", "The gap in r²SCAN is typically 20 to 30% too narrow, by our tests."], "values": {"refractive_index_at_long_wavelengths": 2.28, "electronic_permittivity": 5.21, "refractive_index_at_589_nm": 2.37, "birefringence_at_long_wavelengths": 0.002, "birefringence_at_589_nm": 0.002, "abbe_number": 20, "onset_of_direct_absorption_at_1_per_μm_eV": 3.41, "onset_above_band_gap_eV": 0.02, "onset_of_direct_absorption_at_10_per_μm_eV": 4.57, "direct_absorption_at_589_nm_per_μm": 0, "efficiency_of_an_ideal_solar_cell_0.5_μm_thick_by_direct_absorption_percent": 1.6}, "measured": ["Measured on ZnS (phase not stated): electronic permittivity 5.2 (optical dielectric constant).", "Measured on ZnS (sphalerite, F-43m): electronic permittivity 5.2.", "Measured on ZnS (F-43m): electronic permittivity 5.13.", "Measured on ZnS (β, F-43m): refractive index 2.36 (single crystal, at 600 nm).", "Measured on ZnS (phase not stated): refractive index 2.356 (298 K).", "Measured on ZnS (wurtzite, P63mc): size of the birefringence 0.004 (single crystal, at 1400 nm).", "Measured on ZnS (wurtzite, P63mc): size of the birefringence 0.02."], "structure": {"cell": {"a": 3.81, "c": 168.079}, "sites": [["Zn", "3a", 0, 0, 0], ["Zn", "3a", 0, 0, 0.0371], ["Zn", "3a", 0, 0, 0.0926], ["Zn", "3a", 0, 0, 0.1482], ["Zn", "3a", 0, 0, 0.1852], ["Zn", "3a", 0, 0, 0.2408], ["Zn", "3a", 0, 0, 0.2963], ["Zn", "3a", 0, 0, 0.3519], ["Zn", "3a", 0, 0, 0.4074], ["Zn", "3a", 0, 0, 0.463], ["Zn", "3a", 0, 0, 0.5371], ["Zn", "3a", 0, 0, 0.5926], ["Zn", "3a", 0, 0, 0.6482], ["Zn", "3a", 0, 0, 0.7223], ["Zn", "3a", 0, 0, 0.7778], ["Zn", "3a", 0, 0, 0.8334], ["Zn", "3a", 0, 0, 0.8889], ["Zn", "3a", 0, 0, 0.9445], ["S", "3a", 0, 0, 0.0139], ["S", "3a", 0, 0, 0.051], ["S", "3a", 0, 0, 0.1065], ["S", "3a", 0, 0, 0.162], ["S", "3a", 0, 0, 0.1991], ["S", "3a", 0, 0, 0.2547], ["S", "3a", 0, 0, 0.3102], ["S", "3a", 0, 0, 0.3658], ["S", "3a", 0, 0, 0.4213], ["S", "3a", 0, 0, 0.4769], ["S", "3a", 0, 0, 0.551], ["S", "3a", 0, 0, 0.6065], ["S", "3a", 0, 0, 0.662], ["S", "3a", 0, 0, 0.7361], ["S", "3a", 0, 0, 0.7917], ["S", "3a", 0, 0, 0.8473], ["S", "3a", 0, 0, 0.9028], ["S", "3a", 0, 0, 0.9584]], "relaxed_in": "r²SCAN", "starting_structure": "a calculated one from the Materials Project"}, "ground_state": {"method": "r²SCAN", "program": "dft", "energy_above_hull_meV_per_atom": 0, "magnetic_order": "none"}, "notes_on_the_results": {"notes": ["Every transition is moved up by 0.67 eV, which makes the least direct gap 3.38 eV, as in HSE06. That is also its band gap.", "The transition across r²SCAN's least direct gap, at Γ, is allowed: its Kane energy 2|p|²/m is 11.08 eV, as a mean over polarisations. That is summed over the 7 transitions within about 0.03 eV of the lowest.", "The polarisations' onsets lie close together: their spread, from where one reaches 1 per μm to where all do, is 0.01 eV.", "Up to 10 eV, the mean ε₂, smoothed by 0.1 eV, has peaks of 17 at 7.1 eV and 8.9 at 8.9 eV."]}, "run_times": {"this_property": ["HSE06 single point with band energies (36 atoms, 49 k-points, bands at 1 k-point): 3.6 min on 32 vCPUs (Intel Xeon).", "r²SCAN single point with independent-particle optics (36 atoms, 64 k-points, 298 bands, k·p interpolation between the k-points): 1.7 min on 16 vCPUs (Intel Xeon).", "r²SCAN single point with independent-particle optics (36 atoms, 64 k-points, 1 k-point for the optics, 64 empty bands): 20 s on 16 vCPUs (AMD EPYC).", "Together these used 2.5 vCPU-hours."]}}